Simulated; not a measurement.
{"formula": "MnZrF6", "space_group": "R-3", "property": "orbital make-up of the electronic states", "method": {"name": "r²SCAN+U (U = 1.7 eV on Mn), with Löwdin's projections of the states", "program": "our DFT code", "known_error": "In our tests on eleven compounds of Cr to Ni, VASP's U, which acts on other orbitals than our DFT code's, gave the d states 1 to 9 points more of the valence edge, in one made the lowest empty state another band's, and moved the d states' centre up by up to 0.4 eV and the anion's p down by up to 0.6 in the five where those were compared, while another choice of orbitals often changes a share by 10 to 60% of itself."}, "notes": ["Our DFT code projects the states on free atoms' orbitals, made orthogonal by Löwdin's method, and our own script averages over energy, so counts and shares are approximate.", "A shell's centre is the mean energy of the middle 80% of its filled states, over all its element's atoms, and its marks are the means around their 10% and 90% points. Its count includes its share of the bonds, so a formally empty shell has one too.", "What a shell has below the lowest energy that is counted, as in the 2s bands of N, O and F, is left out, so its count can be short.", "Energies are from the valence-band top, and states are counted down to −12 eV. A shell may have gaps between its marks, so its centre is a mean and needn't be a level. Weight in a distant band can pull a mark far out, and the centre too.", "The U lowers the filled states of the shell that it acts on and raises the empty ones, so these figures depend on its size.", "The shares of the highest filled and the lowest empty state are means over any states that are degenerate with them. Those within 0.3 eV can differ, since a flatter band nearby can outweigh that state.", "The rest of the states lies in shells that aren't named, such as most elements' outer s, or in no orbital, as between the atoms. Most metals' empty p shells aren't projected on, so their neighbours' counts and shares take in part of that weight.", "The remaining notes are on the crystal's structure and ground state.", "In our tests on five chlorides and bromides, the gap in r²SCAN with a U was up to 1.5 eV too narrow. We have tested no fluoride, whose gap may be several eV too narrow.", "r²SCAN+U can choose the wrong magnetic order, or give one to a crystal that really has none."], "structure": {"cell": {"a": 5.638, "c": 14.336}, "sites": [["Mn", "3a", 0, 0, 0], ["Zr", "3b", 0, 0, 0.5], ["F", "18f", 0.0079, 0.4287, 0.2479]], "relaxed_in": "r²SCAN+U (U = 1.7 eV on Mn)", "starting_structure": "a guess, made by putting other elements into another crystal's structure, and relaxing or resizing it with learned potentials"}, "values": {"filled_shells": {"Mn 3d": {"electrons_per_atom": 5.1, "centre_eV": -1.36, "lower_mark_eV": -4.9, "upper_mark_eV": -0.1}, "Zr 4d": {"electrons_per_atom": 1.5, "centre_eV": -5.15, "lower_mark_eV": -6.2, "upper_mark_eV": -3.9}, "F 2p": {"electrons_per_atom": 5.6, "centre_eV": -4.17, "lower_mark_eV": -5.7, "upper_mark_eV": -3.2}}, "shares_within_0.3_eV_of_the_valence_band_top_percent": {"Mn 3d": 75, "F 2p": 20, "Zr 4d": 2, "the rest": 3}, "shares_within_0.3_eV_of_the_conduction_band_bottom_percent": {"Zr 4d": 80, "F 2p": 14, "Mn 3d": 3, "the rest": 4}, "shares_of_the_highest_filled_state_percent": {"Mn 3d": 74, "F 2p": 23, "the rest": 3}, "shares_of_the_lowest_empty_state_percent": {"Zr 4d": 74, "F 2p": 12, "Mn 3d": 8, "the rest": 6}}, "ground_state": {"method": "r²SCAN+U", "program": "our DFT code", "energy_above_hull_meV_per_atom": 16, "magnetic_order": "antiferromagnetic"}, "notes_on_the_results": {"notes": ["The remaining notes are on the crystal's structure and ground state.", "The crystal lies 16 meV per atom above another structure of this formula, one from our own calculations in space group C2/m."]}, "run_times": {"this_property": ["Our DFT code, r²SCAN+U single point with density of states (16 atoms, 5×5×5 k-mesh, 12×12×12 k-mesh for the density of states, spin-polarised): 56 s on 16 vCPUs (AMD EPYC)."]}}